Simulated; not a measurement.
{"formula": "Ti3Pt3Al2", "space_group": "P6_3/mcm", "property": "plasma frequency and Fermi velocity", "method": {"name": "r²SCAN", "program": "The DFT code and BoltzTraP2 26.3.1", "known_error": "In our tests on 28 metals, its plasma frequencies missed the measured ones by 13% in the median and were mostly too high, most of all in the magnets Fe and FeSn, at 1.7 and 2.6 times the measured."}, "notes": ["BoltzTraP2 interpolated the bands from 462 irreducible k-points. The sums over the Fermi surface are at 300 K, without spin–orbit coupling. The plasma frequency is Drude's, unscreened. All electrons are taken to have one mean free path λ, which isn't calculated. Correlations that make electrons heavier are left out."], "structure": {"cell": {"a": 7.595, "c": 5.059}, "sites": [["Ti", "6g", 0.2464, 0, 0.25], ["Pt", "6g", 0.6027, 0, 0.25], ["Al", "4d", "1/3", "2/3", 0]], "relaxed_in": "r²SCAN", "starting_structure": "a calculated one from the Alexandria database"}, "values": {"plasma_frequency_eV": 2.72, "rms_fermi_velocity_1e5_m_per_s": 3.1, "resistivity_times_mean_free_path_1e-16_ohm_m2": 24.0, "lowest_plasma_frequency_eV": 2.67, "highest_plasma_frequency_eV": 2.81, "resistivity_times_mean_free_path_along_best_axis_1e-16_ohm_m2": 16.0, "resistivity_times_mean_free_path_along_worst_axis_1e-16_ohm_m2": 32.1}, "ground_state": {"method": "r²SCAN", "program": "dft", "energy_above_hull_meV_per_atom": 31, "magnetic_order": "none"}, "notes_on_the_results": {"notes": ["The plasma frequency is 2.67 eV in the ab plane and 2.81 along c, with a root mean square of 2.72. On their own k-mesh, these sums have 0.46 states per eV and atom at the Fermi level.", "The resistivity times λ is 32.1 × 10⁻¹⁶ Ω m² in the ab plane and 16.0 along c, with a harmonic mean of 24.0."]}, "run_times": {"this_property": ["r²SCAN single point with band energies, 7 runs (16 atoms, 216 k-points): from 9 s (bands at 35 k-points) to 38 s (bands at 320 k-points) on 16 vCPUs (AMD EPYC), summing to 2.8 min.", "BoltzTraP2, band interpolation and Boltzmann transport, 4 runs (16 atoms, 9 bands): from 3 s (35 irreducible k-points) to 7 s (462 irreducible k-points) on 4 vCPUs (AMD EPYC), summing to 17 s.", "Together these used 45 vCPU-minutes."]}}